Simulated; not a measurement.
{"formula": "BaSr2Ga4", "space_group": "Immm", "property": "surface energy and work function", "of": {"face": "(0 1 1)", "terminations": ["Ba, with Sr at 0.89 Å beneath it as cut", "Sr, with Ga at 0.87 Å beneath it as cut"]}, "method": {"name": "r²SCAN on a slab", "program": "dft", "known_error": "In our r²SCAN tests, work functions were 0.2 eV too low on average and up to 0.7 (37 faces of 16 crystals), and five elements' mean surface energies within 21% of measurement; compounds' are untested."}, "notes": ["The surface stress is rough: in our test on one face of a metal, it went from 0.8 to 1.9 N/m with the mesh and the thickness.", "The cut breaks 13.6 Ba–Ga (3.57 to 3.60 Å), 13.6 Sr–Ga (3.35 to 3.46 Å), 4.5 Ba–Sr (4.19 Å) and 4.5 Sr–Sr (4.18 Å) bonds per nm², for the two new faces together.", "The slab's two sides differ, so its energy and stress are their means, and any pair of numbers is in the order of the terminations.", "The slab is bare and stoichiometric. A learned potential (PET-OMat) chose its cut and starting positions, from which r²SCAN relaxed it, with its middle held. A reconstruction may have been missed, and no other thickness was tried."], "values": {"mean_surface_energy_J_per_m2": 0.76, "work_function_eV": [2.24, 2.78], "mean_tensile_surface_stress_averaged_over_directions_N_per_m": 0.2, "outer_atoms_move_out_from_slab_middle_A": [{"Ba": -0.22}, {"Sr": -0.28}]}, "structure": {"cell": {"a": 4.408, "b": 4.972, "c": 19.357}, "sites": [["Ba", "2a", 0, 0, 0], ["Sr", "4j", 0.5, 0, 0.1843], ["Ga", "4i", 0, 0, 0.432], ["Ga", "4j", 0.5, 0, 0.3654]], "relaxed_in": "r²SCAN", "starting_structure": "a calculated one from the Alexandria database", "slab": {"atoms": 21, "thickness_A": 14.4, "surface_cell": {"a": 4.41, "b": 10.23, "gamma": 77.6}}}, "ground_state": {"method": "r²SCAN", "program": "dft", "energy_above_hull_meV_per_atom": 31, "magnetic_order": "none"}, "notes_on_the_results": {"notes": ["Another cut of this face gives 0.73 J/m²."]}, "run_times": {"this_property": ["The learned potential PET-OMat, first guess at the structure, which DFT may not use (7 atoms): 11 s on 4 vCPUs (AMD EPYC).", "The learned potential PET-OMat, screening and relaxations of candidate slabs, 3 runs (at most 112 atoms): from 29 s (1 face) to 2.6 min (13 faces) on 16 vCPUs, summing to 4.1 min.", "r²SCAN relaxation in a fixed cell, 5 runs (cell with vacuum): from 35 s (14 atoms, 72 k-points, 4 steps) to 4.9 min (56 atoms, 18 k-points, 6 steps) on 16 vCPUs (Intel Xeon), summing to 12 min.", "r²SCAN single point, 10 runs: from 11 s (14 atoms, 143 k-points, cell with vacuum) to 3.7 min (56 atoms, 39 k-points, cell with vacuum) on 16 vCPUs, summing to 14 min.", "Together these used 8.2 vCPU-hours.", "These runs were for 5 cuts of its faces together."]}}